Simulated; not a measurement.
{"formula": "Na2Ta4O11", "space_group": "R-3c", "property": "point defect", "of": {"defect": "Mg on Na's site"}, "method": {"name": "r²SCAN supercell at one k-point, searched from several starting structures in PBEsol, corrected for its size, and set against HSE06's band edges", "program": "VASP 6.6.1, with our DFT code for the band edges and the permittivity, and pydefect 0.10.1 for the correction"}, "notes": ["Charges from +1 to −1 were calculated, in a supercell of 102 atoms whose images lie 10.8 Å apart. There, at one mean-value k-point, away from Γ, VASP relaxed ten defect structures with PBEsol, and then, with r²SCAN, the best at each charge that the defect held. A relaxation stops, often at its first step in the second functional, once it is predicted to gain under 4 meV more in the first or 8 meV in the second, and that gain is counted. One that runs out of steps may have up to 50 meV left. The size correction (after Kumagai and Oba) uses a static permittivity of 43 to 75 by axis.", "Only the nearest neighbours are listed, so longer bonds may be left out. In such a compound of Ta, HSE06's gap may be too wide as well as too narrow, and the levels' depths err with it. The edges' error also passes into the formation energies of charged states, and of those with a shallow or localised carrier.", "The remaining notes are on the crystal's structure and ground state.", "In a wide-gap oxide of Ti, V, Nb, Ta, Mo or W, the gap in r²SCAN is typically 0 to 15% below the measured edge of absorption, by our tests.", "With spin–orbit coupling a gap in r²SCAN is usually too narrow, so it needn't be nearer the real one than the gap without."], "caution": "Some of these results are doubtful; see the notes after them.", "values": {"host_band_gap_eV": 5.01, "stable_charges": [1, 0], "further_charges_may_be_stable": true, "transition_levels": [{"charges": "+1/0", "above_valence_band_eV": null, "below_conduction_band_eV": null}], "formation_energy_with_fermi_level_at_valence_band_top_eV": {"+1": -3.02, "0": null}, "formation_energy_with_fermi_level_in_mid_gap_eV": -0.51, "growth_for_these_energies": {"favours_the_defect": "most", "chemical_potentials_from_elements_at_0_K_eV": {"Mg": -2.16, "Na": -1.47}, "in_equilibrium_with": ["solid NaTaO₃ from the Materials Project", "solid MgTa₂O₆ from the Materials Project", "solid NaTa₃O₆ from our own calculations"]}, "unpaired_electrons": {"+1": 0, "0": 1}}, "structure": {"cell": {"a": 6.212, "c": 36.685}, "sites": [["Na", "12c", 0, 0, 0.1655], ["Ta", "6b", 0, 0, 0], ["Ta", "18e", 0.3633, 0, 0.25], ["O", "12c", 0, 0, 0.0939], ["O", "18e", 0.752, 0, 0.25], ["O", "36f", 0.0319, 0.2775, 0.5307]], "relaxed_in": "r²SCAN", "starting_structure": "a measured one from the Crystallography Open Database"}, "ground_state": {"method": "r²SCAN", "program": "our DFT code", "energy_above_hull_meV_per_atom": 0, "magnetic_order": "none"}, "notes_on_the_results": {"notes": ["Aligned by the mean electrostatic potential, HSE06's valence-band top lies 0.71 eV below r²SCAN's, and its conduction-band bottom 0.31 eV above r²SCAN's, whose gap is 3.99 eV with the supercell's settings. These values leave out spin–orbit coupling, which narrows the ground state's gap by 0.13 eV. Unless it is said below, a deep level stays put while those edges move, so its depth changes by that edge's shift.", "It isn't known whether the defect can turn negative.", "At a charge of +1, it has 4 O at 2.06 to 2.12 Å, where Na had 7 O at 2.45 to 2.72 Å (of which 3 O are now 2.95 Å away), and lies 0.5 Å off the site. At a charge of 0 the defect has the localised electron. 30% of its orbital is on one Ta, with 34% in all on three more Ta nearby. The first Ta's 7 bonds to O, of 1.96 to 2.40 Å, change by between −0.01 and +0.05 Å. Farther out, one O at 3.87 Å moves most, by 0.11 Å outwards.", "The following capture's numbers are only for information, and aren't settled, since the energy of one of its two charges isn't. At a charge of 0 the defect can capture a hole from the valence-band top, which frees 4.73 eV. The atoms then move, by 1.7 amu^½ Å in mass-weighted distance, and give 0.59 eV to phonons, so the emission peaks at 4.14 eV. Of that relaxation, 0.28 eV is the correction for the cell's size, mostly for the ions' polarisation beyond it. The motion and its forces are only those within the cell. By the forces that set off that motion, the phonons' mean energy is 77 meV, and so the Huang–Rhys factor is 7.7. That makes the band 0.50 eV wide at half its height in the cold, and 0.53 eV at 300 K. The two states' parabolas cross 7.3 eV up, which is the classical barrier to capture without light. Any error in HSE06's gap passes into these energies.", "At a charge of −1 the extra electrons spread widely from each of the search's usual starting structures that settled in PBEsol, whose conduction band lies too low. So four distorted starting structures were relaxed again at a k-point where that band lies 0.16 eV higher. None gave a settled structure with those electrons localised in the gap. A DX centre isn't ruled out.", "At a charge of 0 the electron is loosely trapped. In our tests such ones came out up to 1.1 eV deeper than in HSE06, so that charge's energy and levels aren't settled.", "These numbers aren't settled, and are only for information. With the Fermi level at the valence-band top, the formation energy came out at 1.71 eV at a charge of 0. A localised carrier's energy is from an orbital of the distorted cell without it, and moves with its band edge from r²SCAN to HSE06. Counted from the valence-band top, the runs put the level (+1/0) at 4.73 eV.", "O₂ is taken as no richer than at 1000 K and 1 bar, and all else is at 0 K. With the Fermi level less than 3.02 eV above the valence-band top its energy is below zero, so it would form until it had pushed the Fermi level back.", "The remaining notes are on the crystal's structure and ground state.", "The ground state's band edges weren't searched for again with spin–orbit coupling, so its gap with that may be too wide."], "on_the_method": {"known_error": "Twenty donors' levels were 0.15 eV from measured ones on average, but the seven deeper than 0.1 eV were 0.4 off and the worst 1.4; formation energies were 0.5 eV off for Schottky and Frenkel pairs, nearly all in halides, and a like calculation of neutral oxygen vacancies was 0.8 eV off."}}, "run_times": {"this_property": ["Our DFT code, r²SCAN single point (34 atoms, 32 k-points): 26 s on 4 vCPUs (Intel Xeon).", "Our DFT code, HSE06 single point (34 atoms, 16 k-points): 34 s on 16 vCPUs (AMD EPYC).", "Our DFT code, r²SCAN single point with band energies (34 atoms, 50 k-points, bands at 4 k-points): 13 s on 4 vCPUs (AMD EPYC).", "Our DFT code, r²SCAN DFPT Γ-point phonons, permittivity and Born charges with their ground state (34 atoms, 32 k-points, further k-points of its own for the field's response): 93 s on 16 vCPUs (AMD EPYC).", "pydefect, finite-size charge corrections, 16 runs: 2 to 3 s each on 4 vCPUs, summing to 34 s.", "Its runs, timed or not, include those on the perfect crystal, and any on an element, but not those behind its hull of competing phases."]}}